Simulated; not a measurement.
{"formula": "Ta3MnRu2", "space_group": "Cmmm", "property": "Bader charges", "method": {"name": "r²SCAN, with Bader's analysis of the density", "program": "our DFT code", "known_error": "In our tests on over 100 crystals, our DFT code's and VASP's mean charges of an element differed by 0.01 e in the median, and by about 0.3 e at most, in perchlorates, where our DFT code's match a calculation with all the electrons."}, "notes": ["Sites are numbered by element in the order of the structure's list, and are given only where an element's atoms differ by 0.05 e or more.", "A Bader charge is not an oxidation state: in a salt it's usually smaller, and in an alloy it also counts how the atoms share the space.", "Our own script averages the atoms' charges, and gives any maximum of the density on a bond between two like atoms of a non-metal or metalloid to those atoms.", "Electrons between the atoms, as in an electride, count as an atom's unless the density has a maximum there.", "The values leave out spin–orbit coupling.", "The remaining notes are on the crystal's structure and ground state.", "r²SCAN can give a metal moments that are too large, or that the real one lacks, and can choose the wrong order."], "caution": "The crystal's structure or ground state is in some doubt; see the notes after the results.", "structure": {"cell": {"a": 4.41, "b": 13.265, "c": 6.253}, "sites": [["Ta", "4k", 0, 0, 0.2441], ["Ta", "8n", 0, 0.3293, 0.2381], ["Mn", "4i", 0, 0.1614, 0], ["Ru", "2b", 0.5, 0, 0], ["Ru", "2c", 0.5, 0, 0.5], ["Ru", "4j", 0, 0.1656, 0.5]], "relaxed_in": "r²SCAN", "starting_structure": "a calculated one from the Alexandria database"}, "values": {"mean_charges_e": {"Ta": 1.01, "Mn": -0.5, "Ru": -1.27}, "charges_of_unlike_sites_e": {"Ta1": 1.1, "Ta2": 0.97, "Ru1": -1.38, "Ru2": -1.17, "Ru3": -1.27}, "mean_basin_volumes_Å3": {"Ta": 14.0, "Mn": 13.2, "Ru": 18.2}}, "ground_state": {"method": "r²SCAN", "program": "our DFT code", "energy_above_hull_meV_per_atom": 62, "magnetic_order": "ferromagnetic", "kind_of_order_is_decided_in_this_method": false}, "notes_on_the_results": {"notes": ["The remaining notes are on the crystal's structure and ground state.", "The magnetic order is undecided, since the lowest states are too close to rank with confidence."]}, "run_times": {"this_property": ["Our DFT code, r²SCAN single point with Bader charges (12 atoms, 480 k-points, spin-polarised): 1.8 min on 16 vCPUs (Intel Xeon)."]}}